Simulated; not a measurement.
{"formula": "CuMnS2", "space_group": "Pmma", "property": "relaxed structure and formation energy", "method": {"name": "r²SCAN", "program": "dft", "known_error": "On magnetic metals in our tests, it missed measured formation enthalpies by 0.08 eV per atom and volumes by 2% on average. Its competing phases and elements may have used any of our builds. Put on one zero, their energies agreed within 0.13 meV per atom in nine of ten, but about one magnetic run in fifty ended in another state."}, "notes": ["A learned potential took the relaxation's first steps, and DFT finished it. No distortion of lower symmetry was looked for, except any that an order of spins or orbitals brings, so the crystal may be unstable against one.", "The hull is built from a list of measured and predicted phases of these elements, in the same method. Most of those were relaxed by a learned potential and then loosely by DFT, which in a few left the potential's cell as it was.", "In our tests the cohesive energies of 22 transition metals missed by 0.4 eV per atom on average, and a compound carries its elements' errors in proportion.", "The states at the Fermi level are averaged over about 0.1 eV.", "A label such as S1 counts that element's sites, in the structure's order.", "The formation energy is relative to fcc Cu, antiferromagnetic δ-Mn (lower in r²SCAN than its usual form) and orthorhombic S₈.", "Without a U, r²SCAN can turn an insulating sulfide or selenide with moments into a metal, as r²SCAN did GaV₄S₈ in our tests, though most such metals had no gap in HSE06 either.", "r²SCAN can give a metal moments that are too large, or that the real one lacks, and can choose the wrong order."], "caution": "Some of these results are doubtful; see the notes after them.", "values": {"formation_energy_eV_per_atom": -0.668, "energy_above_hull_meV_per_atom": 41, "cohesive_energy_eV_per_atom": 3.93, "band_gap_eV": 0.0, "states_at_fermi_level_per_eV_per_atom": 0.27, "unenhanced_sommerfeld_coefficient_mJ_per_K2_per_mol_of_atoms": 0.64, "density_g_per_cm3": 4.37, "volume_Å3_per_atom": 17.36, "magnetic_order": "ferromagnetic", "kind_of_order_is_decided_in_this_method": false, "net_moment_μB_per_formula_unit": 4.01, "dimensions_of_bonding": 3, "is_polar": false, "nearest_neighbours_Å": {"Cu–S": 2.18, "Mn–S": 2.39}, "neighbours": {"Cu": "3 S (1 at 2.18 and 2 at 2.20 Å) [CuS₃ trigonal plane]", "Mn": "6 S (2 at 2.39 and 4 at 2.57 Å) and 2 Mn at 3.06 Å [MnS₆ octahedron, angles 85 to 95°]", "S1": "1 Cu at 2.18 Å and 4 Mn at 2.57 Å", "S2": "2 Cu at 2.20 Å and 2 Mn at 2.39 Å"}, "shortest_distances_of_other_pairs_Å": {"Cu–Cu": 3.07, "Cu–Mn": 3.89}, "lowest_mixture_of_other_formulas": [{"formula": "CuMn2S4", "space_group": "Fd-3m", "share_of_atoms": 0.438, "formation_energy_eV_per_atom": -0.788, "structure_is_by_analogy": true}, {"formula": "Cu3S2", "space_group": "P-42_1m", "share_of_atoms": 0.312, "formation_energy_eV_per_atom": -0.267, "structure_is_by_analogy": true}, {"formula": "MnS", "space_group": "F-43m", "share_of_atoms": 0.25, "formation_energy_eV_per_atom": -1.12, "structure_is_from": "the Materials Project"}], "energy_above_that_mixture_meV_per_atom": 41}, "structure": {"cell": {"a": 6.129, "b": 3.623, "c": 6.255}, "sites": [["Cu", "2e", 0.25, 0, 0.4931], ["Mn", "2b", 0, 0.5, 0], ["S", "2e", 0.25, 0, 0.8409], ["S", "2f", 0.25, 0.5, 0.2936]], "relaxed_in": "r²SCAN", "before_relaxation": {"source": "a calculated one from the Alexandria database", "space_group": "Pmma", "cell": {"a": 5.815, "b": 3.6, "c": 6.325}, "sites": [["Cu", "2e", 0.25, 0, 0.4972], ["Mn", "2b", 0, 0.5, 0], ["S", "2e", 0.25, 0, 0.8457], ["S", "2f", 0.25, 0.5, 0.2913]]}}, "notes_on_the_results": {"notes": ["Through its 3 S, Cu shares corners with 2 Cu (Cu–S–Cu 111°) and 8 Mn. Through its 6 S, Mn shares faces with 2 Mn, edges with 2 Mn, and corners with 8 Cu and 4 Mn (Mn–S–Mn 134°).", "Another structure of this formula, one from OQMD in space group I-42d, lies 27 meV per atom below the crystal. That structure has a formation energy of −0.695 eV per atom and 18.9 Å³ per atom, and is listed with 8 atoms in its primitive cell. On its own mesh of k-points, that structure's gap is zero in r²SCAN (a full calculation may find another magnetic order, and a gap that differs by about 1 eV).", "The MnS in the mixture lies 45 meV per atom below its usual form, which is in space group Fm-3m (COD 9008675).", "The magnetic order is undecided, since the lowest states are too close to rank with confidence.", "Its electrons could fill whole bands, but these overlap the next by at least 0.99 eV."]}, "run_times": {"relaxation_and_ground_state": ["The learned potential PET-OMat, first guess at the structure, which DFT may not use (8 atoms): 13 s on 4 vCPUs (AMD EPYC).", "r²SCAN single point, 7 runs (8 atoms, spin-polarised): from 9 s (90 k-points) to 20 s (224 k-points, light settings) on 4 vCPUs (Intel Xeon), summing to 1.9 min.", "r²SCAN single point, 15 runs (spin-polarised): from 9 s (16 atoms, 120 k-points, light settings) to 50 s (16 atoms, 360 k-points) on 16 vCPUs (Intel Xeon), summing to 4.9 min.", "r²SCAN relaxation, 6 runs (spin-polarised): from 17 s (8 atoms, 720 k-points, 5 steps) to 35 s (16 atoms, 135 k-points, 5 steps) on 16 vCPUs (Intel Xeon), summing to 2.5 min.", "r²SCAN single point with band energies, 2 runs (8 atoms, 720 k-points, spin-polarised): 19 s (bands at 16 k-points) and 30 s (bands at 280 k-points) on 16 vCPUs (Intel Xeon).", "Together these used 2.3 vCPU-hours."]}}